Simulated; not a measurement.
{"formula": "Zn4MnSe5", "space_group": "I-4", "property": "band gap", "method": {"name": "HSE06, without phonons or spin–orbit coupling", "program": "dft", "known_error": "In our tests on eight chalcogenides of divalent manganese, HSE06 missed the measured gap by 0.3 eV on average, and was about 1 eV too narrow in the one oxide."}, "notes": ["Whether the gap is direct is judged in the zone of the magnetic cell, which is twice as large as the crystal's primitive cell and folds its bands.", "Excitations within a partly filled d shell can absorb light far below this gap.", "The remaining notes are on the crystal's structure and ground state.", "r²SCAN+rVV10 can choose the wrong magnetic order, or give one to a crystal that really has none."], "values": {"band_gap_eV": 2.61, "gap_type": "direct", "least_direct_gap_eV": 2.61}, "structure": {"cell": {"a": 8.979, "c": 5.685}, "sites": [["Zn", "8g", 0.0998, 0.3022, 0.5007], ["Mn", "2a", 0, 0, 0], ["Se", "2c", 0, 0.5, 0.25], ["Se", "8g", 0.1027, 0.7962, 0.7425]], "relaxed_in": "r²SCAN+rVV10", "starting_structure": "a guess, made by putting other elements into a structure that a learned potential had relaxed, and scaling its cell"}, "ground_state": {"method": "r²SCAN+rVV10", "program": "dft", "energy_above_hull_meV_per_atom": 14, "band_gap_eV": 1.96, "magnetic_order": "antiferromagnetic"}, "run_times": {"this_property": ["HSE06 single point (20 atoms, 16 k-points, spin-polarised): 37 s on 16 vCPUs (AMD EPYC)."]}}